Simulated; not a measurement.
{"formula": "BaAgSb", "space_group": "P-6m2", "property": "band gap under pressure", "method": {"name": "r²SCAN+rVV10, from cells of slightly less and more volume with the shape and atoms relaxed, at 0 K", "program": "dft", "known_error": "In our tests of r²SCAN on nine mostly stiff crystals without moments, the gap's dE/d ln V was on average 1.0 eV from the measured one and its dE/dP 7 meV per GPa, though a soft crystal's error per GPa can be many times that."}, "caution": "Some of these results are doubtful; see the notes after them.", "structure": {"cell": {"a": 4.793, "c": 4.74}, "sites": [["Ba", "1a", 0, 0, 0], ["Ag", "1d", "1/3", "2/3", 0.5], ["Sb", "1f", "2/3", "1/3", 0.5]], "relaxed_in": "r²SCAN+rVV10", "starting_structure": "a calculated one from the Alexandria database"}, "values": {"gap_slope_with_pressure_meV_per_GPa": -2.4, "gap_slope_with_log_volume_eV": 0.11, "least_direct_gap_slope_with_log_volume_eV": -2.84, "hydrostatic_bulk_modulus_GPa": 44.4}, "ground_state": {"method": "r²SCAN+rVV10", "program": "dft", "energy_above_hull_meV_per_atom": 33, "band_gap_eV": 0.09, "band_gap_with_spin_orbit_eV": 0.0, "magnetic_order": "none"}, "notes_on_the_results": {"notes": ["With 1% less and more volume (steps of 0.01 in ln V), and the shape and atoms relaxed, the pressure changes by +0.45 and −0.43 GPa, which is a bulk modulus of 44.4 GPa. Each 1% of volume changes a by 0.25% and c by 0.50%.", "The r²SCAN+rVV10 gap changes by −1 meV when squeezed and by +1 meV when stretched, so dE/d ln V is 0.11 eV and dE/dP is −2.4 meV per GPa.", "The least direct gap changes by +28 meV when squeezed and by −29 meV when stretched, so its dE/d ln V is −2.84 eV and its dE/dP is 64.0 meV per GPa.", "A slope of under 1 eV in the volume is within the method's error, so even its sign is unsure.", "Spin–orbit coupling closes the gap in r²SCAN+rVV10, so these values, which leave it out, may be far off.", "The remaining notes are on the crystal's structure and ground state.", "The crystal lies 33 meV per atom above another structure of this formula, one from the Materials Project in space group P6_3/mmc.", "In r²SCAN+rVV10, a gap as narrow as this crystal's is often half the real one, or less.", "Spin–orbit coupling takes the ground state's density of states at the Fermi level from 0.00 to 0.12 per eV per atom."]}, "run_times": {"this_property": ["r²SCAN+rVV10 relaxation in a fixed cell, 5 runs (3 atoms, 14×14×14 k-mesh, 1 step): 6 to 20 s each on 16 vCPUs, summing to 65 s.", "r²SCAN+rVV10 single point with band energies, 2 runs (3 atoms, bands at 200 k-points): 30 s (576 k-points) and 30 s (8×8×8 k-mesh) on 4 vCPUs (Intel Xeon).", "Together these used 21 vCPU-minutes."]}}